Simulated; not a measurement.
{"material": "YTe on AlSb(001)", "family": "metallic compounds on III–V and II–VI semiconductors", "design": {"semiconductor": "AlSb", "face": "(001)", "contact": "YTe"}, "name": "YTe on AlSb(001)", "semiconductor": "AlSb", "semiconductor_face": "(001)", "contact": "YTe", "contact_structure": "relaxed from COD 9008769", "contact_space_group": "Fm-3m", "spin": "none, so any magnetic order is left out", "terminating_element": null, "segregated_element": null, "method": "Periodic cells of alternating semiconductor and contact, each with two interfaces and its own orientation of the contact, which takes the strain. The learned potential PET-MAD chose each cell's endings and arrangement. Our DFT code then relaxed all but the semiconductor's middle in r²SCAN (PAW, 480 eV). A barrier joins r²SCAN's Fermi level to the bulk's HSE06 band edges through the electrostatic potential in that middle, with spin–orbit coupling in the valence edge. It and the interface energy are means of the cell's two interfaces. The interface energy is against the bulk semiconductor and the strained contact, whose strain energy is the learned potential's, at the chemical potentials given, which are in the middle of any range that is left free, and against the pure element for any added atoms. That with no reservoir has each cell at the potentials that favour it least, of those that the two crystals allow. A relaxation has settled once its forces are under 0.12 eV/Å and the next step promises under 0.03 eV, or once they are under 0.35 eV/Å and two steps have gained under 0.03 eV.", "check_against_measurements": {"summary": "This method failed its comparison with measurements on such contacts. Against 47 published barriers of cleanly laid contacts on III–V crystals, nearly all pure metals and two on an antimony-covered face, it was 0.30 eV off (root mean square), and 0.19 eV too low on average. The difference between two contacts on one crystal was 0.22 eV off, which is worse than the 0.17 eV of predicting none, though the difference between two semiconductors under one metal did beat that. These compounds, the ordered alloys and interface energies are unchecked. So these values are this method's, and aren't known to be a real contact's.", "properties": {}}, "notes": ["every interface is clean and at 0 K; the search lets the outer 3 to 4 Å of each crystal mix, which for a reactive metal can take up most or all of the contact, as that may be only 11 Å thick", "the search is short and can miss the lowest arrangement, and the barriers have no image lowering or band bending", "the k-mesh is shifted to leave out the zone's centre, so states at a band's very edge aren't sampled; a negative barrier means that the Fermi level lies in the band, and its size is rough", "VASP supplied the band edges' small steps from the k-mesh to the true extrema, and the spin–orbit shift"], "caution": "Some of these results are doubtful; see the notes after them.", "electron_barrier_eV": 0.94, "hole_barrier_eV": 0.63, "hse06_band_gap_eV": 1.57, "interface_energy_J_per_m2": -0.1, "interface_energy_with_no_reservoir_J_per_m2": 0.34, "values_are": "means over the cells", "cells_without_a_result": 0, "barrier_standard_error_eV": 0.62, "barrier_standard_error_is": "from the difference between a cell's two interfaces", "chemical_potentials_against_the_elements_eV": {"Al": -0.27, "Sb": -0.27, "Y": -1.54, "Te": -1.54}, "cells": [{"contact_face": "(100)", "contact_strains_percent": [0.2, 0.2], "area_angstrom2": 38.2, "formula": "Al14Sb16Te10Y11", "electron_barrier_eV": 0.94, "hole_barrier_eV": 0.63, "interface_energy_J_per_m2": -0.1, "rough_electron_barriers_at_the_semiconductors_upper_and_lower_faces_from_the_field_in_its_middle_eV": [1.56, 0.33], "k_mesh": [4, 4, 1], "largest_force_eV_per_angstrom": 0.064, "relaxation_settled": true, "thickest_mixed_layer_angstrom": 0.0, "contact_atoms": 21, "contact_atoms_over_3.6_angstrom_from_the_semiconductors": 16, "structure_from_the_learned_potential": {"lattice_angstrom": [[4.37, 4.37, 0.0], [-4.37, 4.37, 0.0], [0.024, 2.199, 40.431]], "species": ["Te", "Te", "Y", "Y", "Y", "Sb", "Sb", "Al", "Al", "Sb", "Sb", "Al", "Al", "Sb", "Sb", "Al", "Al", "Sb", "Sb", "Al", "Al", "Sb", "Sb", "Al", "Al", "Sb", "Sb", "Al", "Al", "Sb", "Sb", "Al", "Al", "Sb", "Sb", "Y", "Y", "Te", "Te", "Y", "Y", "Te", "Te", "Y", "Y", "Te", "Te", "Y", "Y", "Te", "Te"], "cartesian_positions_angstrom": [[0.003, 2.195, -13.47], [-0.002, 6.567, -13.348], [2.183, 4.387, -13.232], [-2.185, 4.377, -13.234], [-0.0, 2.187, -10.449], [-2.186, 4.374, -10.168], [2.181, 4.378, -10.168], [-0.001, 4.538, -8.526], [-0.0, 8.567, -8.532], [0.001, 2.182, -7.049], [-0.0, 6.555, -6.879], [-2.185, 2.185, -5.408], [2.185, 2.185, -5.408], [-2.185, 4.37, -3.863], [2.185, 4.37, -3.863], [0.0, 0.0, -2.318], [0.0, 4.37, -2.318], [0.0, 2.185, -0.772], [0.0, 6.555, -0.772], [2.185, 6.555, 0.772], [2.185, 2.185, 0.772], [-2.185, 4.37, 2.318], [2.185, 4.37, 2.318], [0.0, 0.0, 3.863], [0.0, 4.37, 3.863], [0.0, 2.185, 5.408], [0.0, 6.555, 5.408], [-2.186, 2.182, 6.969], [2.184, 2.182, 6.969], [-2.183, 4.366, 8.508], [2.186, 4.366, 8.508], [0.0, 4.362, 10.074], [-4.37, 4.362, 10.071], [-0.002, 2.175, 11.608], [-0.002, 6.548, 11.608], [-2.188, 6.551, 13.783], [-2.188, 2.181, 13.783], [-4.373, 4.362, 14.802], [-0.003, 4.362, 14.787], [-0.005, 4.347, 17.868], [-4.375, 4.347, 17.894], [-2.188, 6.534, 17.758], [-2.188, 2.164, 17.758], [-2.17, 2.194, 20.93], [-2.161, 6.567, 20.929], [-4.35, 4.382, 20.923], [0.018, 4.375, 20.882], [0.022, 4.397, 23.879], [-4.349, 4.392, 23.948], [-2.164, 6.578, 24.044], [-2.16, 2.209, 24.045]]}, "structure_relaxed_in_r2scan": {"lattice_angstrom": [[4.37, 4.37, 0.0], [-4.37, 4.37, 0.0], [0.02, 2.182, 40.313]], "species": ["Te", "Te", "Y", "Y", "Y", "Sb", "Sb", "Al", "Al", "Sb", "Sb", "Al", "Al", "Sb", "Sb", "Al", "Al", "Sb", "Sb", "Al", "Al", "Sb", "Sb", "Al", "Al", "Sb", "Sb", "Al", "Al", "Sb", "Sb", "Al", "Al", "Sb", "Sb", "Y", "Y", "Te", "Te", "Y", "Y", "Te", "Te", "Y", "Y", "Te", "Te", "Y", "Y", "Te", "Te"], "cartesian_positions_angstrom": [[-0.009, 2.198, -13.443], [-0.008, 6.569, -13.213], [2.175, 4.382, -13.229], [-2.192, 4.384, -13.229], [-0.007, 2.192, -10.434], [-2.191, 4.377, -10.143], [2.179, 4.375, -10.143], [-0.005, 4.539, -8.518], [-0.005, 8.58, -8.519], [-0.0, 2.188, -7.039], [-0.0, 6.559, -6.872], [-2.185, 2.185, -5.408], [2.185, 2.185, -5.408], [-2.185, 4.37, -3.863], [2.185, 4.37, -3.863], [0.0, 0.0, -2.318], [0.0, 4.37, -2.318], [0.0, 2.185, -0.772], [0.0, 6.555, -0.772], [2.185, 6.555, 0.772], [2.185, 2.185, 0.772], [-2.185, 4.37, 2.318], [2.185, 4.37, 2.318], [0.0, 0.0, 3.863], [0.0, 4.37, 3.863], [0.0, 2.185, 5.408], [0.0, 6.555, 5.408], [-2.185, 2.184, 6.966], [2.185, 2.184, 6.966], [-2.185, 4.369, 8.498], [2.183, 4.369, 8.498], [-0.001, 4.368, 10.06], [-4.371, 4.368, 10.054], [-0.003, 2.18, 11.595], [-0.003, 6.556, 11.595], [-2.188, 6.549, 13.735], [-2.188, 2.179, 13.735], [-4.371, 4.365, 14.795], [-0.002, 4.364, 14.765], [0.005, 4.372, 17.822], [-4.368, 4.365, 17.872], [-2.183, 6.552, 17.768], [-2.18, 2.184, 17.768], [-2.194, 2.176, 20.969], [-2.171, 6.557, 20.969], [-4.362, 4.377, 20.902], [-0.001, 4.359, 20.823], [0.017, 4.387, 23.806], [-4.362, 4.374, 23.953], [-2.178, 6.562, 24.019], [-2.168, 2.198, 24.019]]}}], "notes_on_the_results": {"notes": ["in cell 1 the two interfaces together are rich in the semiconductor's anions, as the search could choose among a face's endings and add atoms; a real contact with fewer to draw on could have another barrier", "a negative interface energy may mean that the two crystals gain by reacting, or may come from where a free chemical potential was put in its range. The barrier is that of the arrangements found, and another search could give a different one", "the search could add or remove atoms at the chemical potentials given, as if from a reservoir, and the interface energy includes what that gained; had the two crystals been their only source, with pure elements left over, the same cells would give 0.34 J/m², or less if those elements reacted in turn"]}, "run_times": ["structure search with the learned potential PET-MAD (51 atoms): 281 s on 16 vCPUs (AMD EPYC).", "r²SCAN relaxation in our DFT code (51 atoms): 39 s on 16 vCPUs (Intel Xeon).", "r²SCAN single point in our DFT code (51 atoms): 122 s on 16 vCPUs (Intel Xeon)."]}